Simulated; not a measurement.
{"formula": "Ba2USe2S2", "space_group": "I4/mmm", "property": "magnetic ground state among collinear orders", "method": {"name": "r²SCAN+rVV10", "program": "dft", "known_error": "On compounds of Ce, Yb and the actinides in our tests, it told rightly whether a magnet has a net moment or is an antiferromagnet in 29 of 41, and gave moments to 30 of 43 that have no magnetic order. Its competing phases and elements may have used any of our builds. Put on one zero, their energies agreed within 0.13 meV per atom in nine of ten, but about one magnetic run in fifty ended in another state."}, "notes": ["The moments are spins alone, and a site's is that within a sphere whose radius is about 0.4 of its atom's shortest bond.", "The values with spin–orbit coupling rest on a further run, with no atom moved and the spins started along c. All the others leave it out. A small change in an actinide's spin doesn't show that the coupling matters little.", "The polarisation is averaged over about 0.1 eV.", "A partly filled 5f shell has several states in r²SCAN, and a calculation can end in one that is up to 0.1 eV per atom above the lowest, with another gap and another ranking of the magnetic orders.", "The moments on uranium are the spins alone, without the orbital moment, which opposes the spin and is usually as large or larger. The real moments on uranium, and their order, may be quite different, or they may vanish.", "r²SCAN+rVV10 can give a metal moments that are too large, or that the real one lacks, and can choose the wrong order."], "caution": "Some of these results are doubtful; see the notes after them.", "values": {"magnetic_order": "ferromagnetic", "kind_of_order_is_decided_in_this_method": false, "net_moment_μB_per_formula_unit": 2.0, "magnetisation_T": 0.1, "site_moments_μB": {"U": 1.85, "Se": -0.03, "S": -0.05}, "spin_polarisation_at_fermi_level_percent": 100, "whole_band_gap_of_the_insulating_spin_eV": 2.12, "with_spin_orbit": {"sizes_of_spin_moments_μB": {"U": 1.66}, "net_spin_moment_μB_per_formula_unit": 1.85}, "without_it_on_the_same_k_points": {"sizes_of_spin_moments_μB": {"U": 1.86}, "net_spin_moment_μB_per_formula_unit": 2.0}, "list_of_orders": [{"order": "spins opposed in none of the U–U pairs at 5.18 Å and all at 9.06 Å", "energy_meV_per_magnetic_atom": -57}, {"order": "parallel spins", "energy_meV_per_magnetic_atom": 0}, {"order": "spins opposed in half of the U–U pairs at 5.18 Å and half at 9.06 Å", "energy_meV_per_magnetic_atom": 2.8}, {"order": "spins opposed in all of the U–U pairs at 5.18 Å and half at 9.06 Å", "energy_meV_per_magnetic_atom": 117}]}, "structure": {"cell": {"a": 5.202, "c": 16.53}, "sites": [["Ba", "4e", 0, 0, 0.3618], ["U", "2a", 0, 0, 0], ["Se", "4e", 0, 0, 0.1699], ["S", "4c", 0, 0.5, 0]], "relaxed_in": "r²SCAN+rVV10", "starting_structure": "a calculated one from the Alexandria database"}, "ground_state": {"method": "r²SCAN+rVV10", "program": "dft", "energy_above_hull_meV_per_atom": 54}, "notes_on_the_results": {"notes": ["By their coarse meshes of k-points, the list's energies can be several meV off.", "The magnetic order is undecided, since the lowest states are too close to rank with confidence. One of them has opposed spins and no net moment, and the values are for another. The pairs that S bridges at over 140° are U–S–U at 5.20 Å (180°).", "This is the lowest state found from seven collinear starts. The list's distances and energies, per U, are from rougher runs with fewer k-points, on the structure relaxed from parallel spins. With the two compared states relaxed and with the full k-points, the best other state lies 1.2 meV per U higher. The list leaves out the state without moments, which lies at +1071.", "The rougher runs and the final ones disagree by far more than their k-points explain, so they probably reached different fillings of the orbitals. So the differences from parallel spins in the list aren't couplings of the spins, and the order is in doubt.", "It is a half-metal, with its gap in the minority spin. r²SCAN puts the filled 5f levels of uranium too high and the empty ones too low, which can close a gap, and then makes its magnetic order and spin polarisation unreliable.", "Spin–orbit coupling takes the ground state's density of states at the Fermi level from 0.26 to 0.56 per eV per atom. So large a change may come from a sharp peak, and is then unreliable."]}}